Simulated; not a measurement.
{"formula": "Ba8In8O19", "space_group": "Cm", "property": "spontaneous polarisation and its reversal", "method": {"name": "r²SCAN, by the Berry phase along a path from a relaxed non-polar structure, at 0 K", "program": "The DFT code, with our own scripts for that structure, the path, the branch and the barrier", "known_error": "In our tests on 22 ferroelectric phases, the polarisation at 0 K was typically 28% from the one measured at finite temperature and usually too high, by half or more in all five with barriers under 5 meV per atom. At worst it was 6.6 times the measured one in SrBi₂Ta₂O₉ and 3.5 times in Sn₂P₂S₆, or 1.9 and 2.3 times other published values, which we took up only after seeing those misses. No measurement tests the barrier or the field."}, "notes": ["The polarisation is the change from the reference, a non-polar structure halfway to the reversed crystal, on the one branch that the Berry phase follows over 6 points of a path from there to the crystal, which are interpolated and not relaxed. It is the charge that this route carries, and one that moves other atoms, or turns whole molecules, can give another size or the opposite sign.", "The components add as vectors along the cell's oblique axes, and so aren't projections.", "The reference was relaxed with its symmetry held, and is given with its own axes, origin and order of sites.", "The shifts of the crystal's sites run from the reference to the crystal, and are measured from the mean of the O atoms.", "The reference is the top of the path. Another route could be easier.", "The ideal field comes from the path's steepest slope of the energy against the polarisation, with the whole crystal turning over at once. Real crystals switch at far lower fields, by moving the walls between domains, if they don't break down first.", "Of four far references that were found, DFT was given only the two that a learned potential, PET-OMat, chose after relaxing each itself. No value here is the potential's.", "References were sought only in the crystal's primitive cell. An antipolar order that needs a larger cell wasn't tried, and could lie far lower, even below the crystal.", "The remaining notes are on the crystal's structure and ground state.", "The gap of an oxide of Zn, Cd, In or tetravalent Sn in r²SCAN is often half the real one."], "caution": "Some of these results are doubtful; see the notes after them.", "values": {"spontaneous_polarisation_μC_per_cm2": 3.2, "switching_barrier_upper_bound_meV_per_atom": 10.9, "polar_well_depth_upper_bound_meV_per_atom": 10.9, "ideal_switching_field_upper_bound_MV_per_cm": 53.8, "its_components_along_the_axes_μC_per_cm2": {"a": 0.3, "c": -3.2}, "quanta_between_branches_μC_per_cm2": {"a": 22.7, "c": 22.4}, "shifts_along_the_polarisation_Å": {"Ba1": 0.03, "Ba2": -0.03, "Ba3": 0.08, "Ba4": 0.14, "In1": -0.16, "In2": 0.15, "In3": -0.01, "In4": -0.08, "In5": 0.06, "In6": 0.07, "O1": -1.14, "O2": 0.18, "O3": -0.4, "O4": 0.07, "O5": -0.01, "O6": 0.21, "O7": 0.19, "O8": 0.07, "O9": 0.07, "O10": 0.09, "O11": -0.01}, "reference_band_gap_eV": 1.69, "reference_energy_above_the_crystal_meV_per_atom": 10.9, "reference_structure": {"space_group": "C2/m", "cell": {"a": 8.672, "b": 16.373, "c": 8.513, "beta": 91.11}, "sites": [["Ba", "8j", 0.2364, 0.141, 0.4972], ["Ba", "8j", 0.2486, 0.1349, 0.9957], ["In", "4i", 0.0184, 0, 0.2397], ["In", "4i", 0.4847, 0, 0.3284], ["In", "8j", 0.0001, 0.2559, 0.2479], ["O", "2a", 0, 0, 0], ["O", "4g", 0, 0.2409, 0], ["O", "4h", 0, 0.2635, 0.5], ["O", "4i", 0.2458, 0, 0.3064], ["O", "8j", 0.0364, 0.3908, 0.2178], ["O", "8j", 0.0385, 0.1174, 0.7151], ["O", "8j", 0.2493, 0.2384, 0.245]]}}, "structure": {"cell": {"a": 8.632, "b": 16.593, "c": 8.498, "beta": 91.66}, "sites": [["Ba", "4b", 0, 0.1372, 0], ["Ba", "4b", -0.0008, 0.36, 0.5024], ["Ba", "4b", 0.0183, 0.3614, 0.9884], ["Ba", "4b", 0.0235, 0.1454, 0.4871], ["In", "2a", 0.2398, 0, 0.7801], ["In", "2a", 0.3007, 0, 0.2261], ["In", "2a", 0.7503, 0, 0.3308], ["In", "2a", 0.8013, 0, 0.6852], ["In", "4b", 0.2585, 0.2526, 0.2419], ["In", "4b", 0.2576, 0.2527, 0.7441], ["O", "2a", 0.0053, 0, 0.8278], ["O", "2a", 0.365, 0, 0.9926], ["O", "2a", 0.5077, 0, 0.3554], ["O", "4b", 0.0074, 0.2412, 0.7469], ["O", "4b", 0.008, 0.2595, 0.2471], ["O", "4b", 0.2162, 0.1133, 0.2605], ["O", "4b", 0.2198, 0.3883, 0.7602], ["O", "4b", 0.2604, 0.2583, 0.4926], ["O", "4b", 0.2619, 0.243, 0.9933], ["O", "4b", 0.275, 0.1144, 0.702], ["O", "4b", 0.2832, 0.39, 0.2181]], "relaxed_in": "r²SCAN", "starting_structure": "a calculated one from the Materials Project"}, "ground_state": {"method": "r²SCAN", "program": "dft", "energy_above_hull_meV_per_atom": 15, "magnetic_order": "none"}, "notes_on_the_results": {"notes": ["Those differ slightly, which adds to the error of any difference between the runs, and can by itself fail a check.", "The path has a gap at every point that was calculated.", "Another reference, in space group C2/m, lies 58.4 meV per atom above the crystal. Its unrelaxed path's barrier is 71.8 meV per atom. By that route the polarisation would be 29.6 μC/cm² along [1 0 0.85], since other atoms end in other places, and so more or less charge is carried across the crystal.", "The search went on to far references, which take a large shear, or a shift of over 1.2 Å for some atom or 0.56 Å as a root mean square. Their paths' values are printed only for comparison, since a real crystal may well not switch by so long a route.", "A far one, in space group Cmmm, lies 84.3 meV per atom above the crystal. Its unrelaxed path's barrier is 829 meV per atom, and it carries 71.1 μC/cm².", "A far one, in space group C2/m, lies 125 meV per atom above the crystal. It gives no polarisation, since on the way to it the gap closes, or falls under 0.15 eV, in r²SCAN (whose gaps are usually too narrow)."]}, "run_times": {"this_property": ["r²SCAN relaxation, 8 runs (35 atoms): from 9 s (32 k-points, 2 steps) to 75 s (36 k-points, 7 steps) on 16 vCPUs, summing to 4.5 min.", "r²SCAN single point, 3 runs (35 atoms): from 14 s (90 k-points) to 61 s (81 k-points) on 16 vCPUs, summing to 1.7 min.", "r²SCAN single point with band energies, 10 runs (35 atoms): from 12 s (16 k-points, bands at 29 k-points) to 81 s (48 k-points, bands at 155 k-points) on 16 vCPUs, summing to 6.5 min.", "r²SCAN single point with Berry-phase polarisation, 33 runs (35 atoms, 3×3×3 k-mesh): 9 to 37 s each on 16 vCPUs, summing to 11 min.", "The learned potential PET-OMat, screening of polarisation-switching paths (35 atoms, 4 paths): 44 s on 4 vCPUs (AMD EPYC).", "r²SCAN single point with Berry-phase polarisation (35 atoms, 3×3×3 k-mesh): 4.2 min on 16 vCPUs (Intel Xeon).", "r²SCAN single point with Berry-phase polarisation, stopped by an error, 2 runs (35 atoms, 3×3×3 k-mesh): 2.2 to 2.5 min each on 16 vCPUs (Intel Xeon).", "Together these used 8.9 vCPU-hours."]}}